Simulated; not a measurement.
{"formula": "Fe2SbSe3", "space_group": "Pm", "property": "altermagnetism and spin splitting", "method": {"name": "r²SCAN", "program": "dft", "known_error": "Its classing of a given order agreed with a second analysis for all 137 antiferromagnets in our tests, so it is as sure as the calculated order and structure."}, "notes": ["These values belong to the calculated collinear order, which may well not be the real one, and another order would have others.", "The values leave out spin–orbit coupling.", "The remaining notes are on the crystal's structure and ground state.", "A non-collinear magnetic order, of which none was calculated, may be lower.", "Without a U, r²SCAN can turn an insulating sulfide or selenide with moments into a metal, as r²SCAN did GaV₄S₈ in our tests, though most such metals had no gap in HSE06 either.", "r²SCAN can give a metal moments that are too large, or that the real one lacks, and can choose the wrong order."], "structure": {"cell": {"a": 5.356, "b": 3.63, "c": 6.289, "beta": 95.91}, "sites": [["Fe", "1a", 0, 0, 0], ["Fe", "1b", 0.472, 0.5, 0.5227], ["Sb", "1a", 0.7888, 0, 0.3729], ["Se", "1a", 0.198, 0, 0.6468], ["Se", "1b", 0.267, 0.5, 0.1609], ["Se", "1b", 0.713, 0.5, 0.8631]], "relaxed_in": "r²SCAN", "starting_structure": "a calculated one from the Open Quantum Materials Database"}, "values": {"is_altermagnet": false, "largest_spin_moment_within_a_sphere_μB": 3.01}, "ground_state": {"method": "r²SCAN", "program": "dft", "energy_above_hull_meV_per_atom": 157, "magnetic_order": "antiferromagnetic"}, "notes_on_the_results": {"notes": ["In the calculated order, spins are parallel out to 3.63 Å, and opposed in all of the Fe1–Fe2 pairs at 4.31 Å and in all at 4.33 Å. An element's sites are numbered as they come in the structure. The real crystal's pattern can be another.", "It isn't an altermagnet, since a translation takes one spin's atoms to the other's, which makes the two spins' bands the same at every k-point. None of the orders that were searched is one."]}}